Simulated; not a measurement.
{"formula": "KY(TeO3)2", "space_group": "Pnma", "property": "relaxed structure and ground state", "method": {"name": "PBE", "program": "dft", "in_general": "The crystal is relaxed with density functional theory in a plane-wave PAW code, using PBE, a GGA functional, with spin. DFT starts from a learned potential's guess (PET-MAD or PET-OMat) where that lies near the starting structure, and from the starting structure too where the guess goes far. A few collinear magnetic orders are tried wherever a moment survives, and the relaxation keeps the starting symmetry unless such an order lowers it. All this is at 0 K, for perfectly ordered crystals, without zero-point energy, spin–orbit coupling, a Hubbard U or long-range dispersion forces."}, "values": {"volume_Å3_per_atom": 18.79, "density_g_per_cm3": 4.23, "formation_energy_eV_per_atom": -1.877, "band_gap_eV": 3.22, "least_direct_gap_eV": 3.22, "magnetic_order": "none"}, "structure": {"cell": {"a": 13.803, "b": 6.057, "c": 8.991}, "sites": [["K", "4c", 0.1198, 0.25, -0.006], ["Y", "4c", 0.4019, 0.25, 0.7953], ["Te", "4c", 0.1994, 0.25, 0.5054], ["Te", "4c", 0.4249, 0.25, 0.2159], ["O", "4c", 0.3305, 0.25, 0.5667], ["O", "4c", 0.4741, 0.25, 0.0207], ["O", "8d", 0.0037, 0.5126, 0.7964], ["O", "8d", 0.2072, 0.0084, 0.3736]], "relaxed_in": "PBE", "starting_structure": "a measured one from the Crystallography Open Database", "before_relaxation": {"space_group": "Pnma", "cell": {"a": 13.563, "b": 5.991, "c": 8.56}, "sites": [["K", "4c", 0.1296, 0.25, 0.0043], ["Y", "4c", 0.409, 0.25, 0.7878], ["Te", "4c", 0.197, 0.25, 0.5042], ["Te", "4c", 0.4202, 0.25, 0.2213], ["O", "4c", 0.3311, 0.25, 0.5528], ["O", "4c", 0.4783, 0.25, 0.0248], ["O", "8d", 0.0104, 0.5127, 0.8066], ["O", "8d", 0.2007, 0.0116, 0.3676]]}}, "measured": ["Measured at 298 K: a = 13.563 Å, b = 5.991 Å and c = 8.560 Å (Kim et al., Inorganic Chemistry, 2014; COD 4341954). The relaxed volume is 8.1% larger. In the measured cell, the relaxed fractional coordinates put every atom within 0.16 Å of its measured place."], "notes_on_the_results": {"notes": ["Relaxed KY(TeO₃)₂: space group Pnma, 40 atoms in the primitive cell, 18.79 Å³ per atom, 4.23 g/cm³", "Neighbours: K has 8 O at 2.87 to 3.17 Å. Y has 6 O (1 at 2.26 and 5 at 2.28 Å) [YO₆ octahedron, angles 87 to 93°]. Te1 and Te2 have 3 O at 1.88 to 1.89 Å [TeO₃ trigonal pyramid]. O1 and O3 have 1 Te at 1.89 Å, 1 Y at 2.28 Å and 2 K at 2.87 to 3.17 Å. O2 has 1 Te at 1.88 Å and 1 Y at 2.26 Å. O4 has 1 Te at 1.89 Å, 1 Y at 2.28 Å and 1 K at 3.05 Å. The shortest K–Y distance is 3.98 Å.", "Formation energy: −1.877 eV per atom, from bcc K (space group Im-3m), hcp Y (space group P6_3/mmc), trigonal Te (space group P3_121) and O₂ molecules.", "Magnetism: no moments survive from a start with parallel spins.", "Band gap (PBE): 3.22 eV, direct, at Γ."]}, "run_times": {"this_calculation": ["The learned potential PET-MAD, first guess at the structure, which DFT may not use (40 atoms): 13 s on 4 vCPUs (AMD EPYC).", "PBE single point, 2 runs (40 atoms): 36 s (48 k-points) and 40 s (18 k-points, spin-polarised) on 4 vCPUs (AMD EPYC).", "PBE relaxation (40 atoms, 18 k-points, 8 steps): 49 s on 16 vCPUs (Intel Xeon).", "PBE single point with band energies (40 atoms, 12 k-points, bands at 80 k-points): 32 s on 16 vCPUs (AMD EPYC).", "PBE single point with band energies (40 atoms, 12 k-points, bands at 7 k-points): 31 s on 4 vCPUs (AMD EPYC).", "Together these used 30 vCPU-minutes."]}}